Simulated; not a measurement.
{"formula": "BaAgAs", "space_group": "P-6m2", "property": "electric field gradients and quadrupole couplings", "method": {"name": "r²SCAN+rVV10", "program": "dft", "known_error": "In our tests on 74 crystals, 83 quadrupole couplings of various elements lay typically 10% from the measured ones, and within 25% four times in five, though small ones can be far off."}, "notes": ["The gradients are for atoms at rest. Vzz is the tensor's principal value of largest size. A coupling is the size of eQVzz/h, for the isotope's tabulated quadrupole moment Q (Stone, IAEA, INDC(NDS)-0833, 2021)."], "caution": "Some of these results are doubtful; see the notes after them.", "values": {"sites": {"Ba": {"Vzz_1e21_V_per_m2": -5.31, "asymmetry": 0.0, "isotope": "137Ba", "quadrupole_coupling_size_MHz": 30.3, "highest_NQR_line_MHz": 15.1}, "Ag": {"Vzz_1e21_V_per_m2": 22.2, "asymmetry": 0.0}, "As": {"Vzz_1e21_V_per_m2": -10.7, "asymmetry": 0.0, "Vzz_axis": "along c", "isotope": "75As", "quadrupole_coupling_size_MHz": 80.3, "highest_NQR_line_MHz": 40.2}}}, "structure": {"cell": {"a": 4.564, "c": 4.563}, "sites": [["Ba", "1a", 0, 0, 0], ["Ag", "1d", "1/3", "2/3", 0.5], ["As", "1f", "2/3", "1/3", 0.5]], "relaxed_in": "r²SCAN+rVV10", "starting_structure": "a calculated one from the Alexandria database"}, "ground_state": {"method": "r²SCAN+rVV10", "program": "dft", "energy_above_hull_meV_per_atom": 26, "magnetic_order": "none"}, "notes_on_the_results": {"notes": ["By Löwdin's projections, As's p orbital along the axis of Vzz holds 1.44 electrons, and the two across it 1.33 each on average. These counts move charge from anions to cations, so they compare only between sites with like neighbours, and to about 0.03 electron. In our tests an imbalance of under 0.2 electron followed the gradient poorly.", "At Ba and Ag, a coarser mesh of k-points may change the gradient by up to a quarter, or by 0.04 × 10²¹ V/m² where it is small.", "The remaining notes are on the crystal's structure and ground state.", "The crystal lies 26 meV per atom above another structure of this formula, a measured one (COD 7209304) in space group P6_3/mmc.", "The ground state's bands, in r²SCAN+rVV10, touch or overlap only slightly, and that functional can close a real gap."]}, "run_times": {"this_property": ["r²SCAN+rVV10 single point with electric field gradients (3 atoms, 25×25×25 k-mesh): 11 s on 16 vCPUs (AMD EPYC).", "r²SCAN+rVV10 single point with electric field gradients (3 atoms, 18×18×18 k-mesh): 43 s on 4 vCPUs (Intel Xeon).", "r²SCAN+rVV10 single point (3 atoms, 15×15×15 k-mesh): 36 s on 4 vCPUs (Intel Xeon).", "Together these used 8.2 vCPU-minutes."]}}